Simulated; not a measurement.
{"formula": "Sr2Ca2Bi2S", "space_group": "I4/mmm", "property": "Seebeck coefficient against doping and temperature", "of": {"carriers": "holes"}, "method": {"name": "Boltzmann equation at a constant relaxation time, on r²SCAN's bands with spin–orbit coupling and without rVV10", "program": "The DFT code and BoltzTraP2 26.3.1", "known_error": "In our tests on 18 doped crystals with gaps under 1 eV in r²SCAN, it missed 76 measured coefficients by 24 μV/K in the median, and nine in ten by under 100. Our checks add no k-points between the lines that a note describes, so a value can occasionally be off by several times what they show, above all where many bands cross near an edge, as in a supercell."}, "notes": ["Each mass is that of one parabolic band with as many holes and the same conductivity or Seebeck coefficient. Those are of the holes alone, and count the undoped crystal's own among them.", "The values without an axis are for grains of all orientations side by side.", "While one sign of carrier conducts, the coefficient depends on how the relaxation time changes with energy, and not on its length. The second set of values has scattering in proportion to the density of states, which in doped crystals missed measurements by more, nearly always falling short, and sometimes had the wrong sign.", "Doping only moves the Fermi level in the static crystal's bands, which is crude at 10²¹ per cm³. Phonon drag and polarons are left out, and whether the crystal can be so doped or so heated isn't calculated.", "The remaining notes are on the crystal's structure and ground state.", "Without spin–orbit coupling, the gap in r²SCAN+rVV10 of a compound of Pb, Bi or Po can be far wider than the real one, as it is in PbTe and Bi₂Te₃.", "With spin–orbit coupling a gap in r²SCAN+rVV10 is usually too narrow, so it needn't be nearer the real one than the gap without."], "caution": "Some of these results are doubtful; see the notes after them.", "values": {"net_doping_per_cm3": [1e+18, 1e+19, 1e+20, 1e+21], "seebeck_coefficient_microvolt_per_K": {"300 K": [339, 168, 76, null], "600 K": [471, 284, 137, 31], "900 K": [315, 351, 182, 50]}, "seebeck_coefficient_with_scattering_by_density_of_states_microvolt_per_K": {"300 K": [259, 91, 28, null], "600 K": [370, 184, 60, -15], "900 K": [240, 249, 96, -11]}, "seebeck_coefficient_by_axis_microvolt_per_K": {"a": {"300 K": [361, 196, 89, null], "600 K": [505, 317, 154, 35], "900 K": [251, 375, 199, 56]}, "c": {"300 K": [324, 147, 55, null], "600 K": [436, 247, 106, 22], "900 K": [436, 314, 149, 31]}}, "conductivity_over_relaxation_time_1e18_per_ohm_m_s": {"300 K": [0.093, 0.82, 6.1, null], "600 K": [0.072, 0.69, 5.8, 34], "900 K": [0.094, 0.6, 5.3, 31]}, "conductivity_over_relaxation_time_by_axis_1e18_per_ohm_m_s": {"a": {"300 K": [0.056, 0.54, 5.7, null], "600 K": [0.055, 0.55, 5.6, 39], "900 K": [0.092, 0.54, 5.3, 36]}, "c": {"300 K": [0.17, 1.4, 6.9, null], "600 K": [0.1, 0.96, 6.2, 25], "900 K": [0.097, 0.7, 5.3, 22]}}, "undoped_seebeck_coefficient_microvolt_per_K": {"300 K": null, "600 K": -30, "900 K": -8}, "undoped_seebeck_coefficient_with_scattering_by_density_of_states_microvolt_per_K": {"300 K": null, "600 K": null, "900 K": null}, "undoped_seebeck_coefficient_by_axis_microvolt_per_K": {"a": {"300 K": -509, "600 K": -227, "900 K": -123}, "c": {"300 K": 927, "600 K": 470, "900 K": 344}}, "undoped_conductivity_over_relaxation_time_1e18_per_ohm_m_s": {"300 K": 2.8e-06, "600 K": 0.0045, "900 K": 0.072}, "undoped_conductivity_over_relaxation_time_by_axis_1e18_per_ohm_m_s": {"a": {"300 K": 2.7e-06, "600 K": 0.0048, "900 K": 0.081}, "c": {"300 K": 2.9e-06, "600 K": 0.0038, "900 K": 0.053}}, "undoped_carriers_of_each_sign_per_cm3": {"300 K": 15000000000000.0, "600 K": 3e+16, "900 K": 5.9e+17}, "fermi_level_below_the_valence_band_top_eV": {"300 K": [-0.03, 0.04, 0.18, null], "600 K": [-0.14, -0.02, 0.15, 0.49], "900 K": [-0.26, -0.1, 0.11, 0.47]}, "conductivity_mass_in_electron_masses": {"300 K": [0.3, 0.34, 0.46, null], "600 K": [0.39, 0.41, 0.48, 0.83], "900 K": [0.47, 0.47, 0.53, 0.9]}, "seebeck_mass_in_electron_masses": {"300 K": [0.3, 0.33, 0.57, null], "600 K": [0.43, 0.45, 0.58, 0.53], "900 K": [0.52, 0.53, 0.59, 0.56]}, "highest_power_factor_over_relaxation_time_1e10_W_per_m_K2_s": {"300 K": 3.6, "600 K": 11, "900 K": 19}, "doping_at_that_power_factor_per_cm3": {"300 K": 2e+20, "600 K": 2e+20, "900 K": 2e+20}, "seebeck_coefficient_at_that_power_factor_microvolt_per_K": {"300 K": 62, "600 K": 114, "900 K": 143}, "with_a_coefficient_of_at_least_100_microvolt_per_K": {"highest_power_factor_over_relaxation_time_1e10_W_per_m_K2_s": {"300 K": 3.1}, "doping_at_that_power_factor_per_cm3": {"300 K": 4e+19}, "seebeck_coefficient_at_that_power_factor_microvolt_per_K": {"300 K": 101}}, "gap_of_these_bands_eV": 0.65}, "structure": {"cell": {"a": 5.201, "c": 17.346}, "sites": [["Sr", "4e", 0, 0, 0.1738], ["Ca", "4c", 0, 0.5, 0], ["Bi", "4e", 0, 0, 0.3684], ["S", "2a", 0, 0, 0]], "relaxed_in": "r²SCAN+rVV10", "starting_structure": "a calculated one from the Alexandria database"}, "ground_state": {"method": "r²SCAN+rVV10", "program": "dft", "energy_above_hull_meV_per_atom": 0, "magnetic_order": "none"}, "notes_on_the_results": {"notes": ["The undoped crystal's own electrons and holes change the coefficient by 10 μV/K or more up to 10¹⁸ per cm³ at 900 K, and the second set's often at heavier doping and lower temperature too. Those values hang on the gap, and on giving electrons and holes the same relaxation time. r²SCAN usually makes a gap too narrow. HSE06 gives these bands a gap of 0.77 eV.", "The bands have a gap of 0.65 eV, against a gap of 1.10 eV without spin–orbit coupling.", "Within 0.3 eV of their top, the valence bands have maxima at Γ (one valley) and at Γ (one valley, 0.11 eV lower).", "The sums count the calculated bands' states within 1.2 eV of the band edges, with BoltzTraP2's limit on the Fermi function's argument (fd._FD_XMAX) set to 60. For the second set, our script finds the mean squared velocity at each energy in bins of 0.005 meV, on up to eight randomly shifted k-meshes.", "BoltzTraP2 interpolated the bands from 189 k-points that symmetry leaves distinct, and misses further points near the edges by about 1 meV. The crystal's lattice planes lie up to 8.7 Å apart, so each k-point near a band edge was put on a line of 12 across the zone, at right angles to those planes. As a check, the sums were repeated with lines of half as many, and with a Fourier series that is smoother from one line to the next, each time with other random shifts. That changes the given tables of Seebeck coefficients and conductivities by 4% or less, with a coefficient's size taken as at least 86 μV/K and at most 500. Any that it changes by over 5%, or doesn't give, is null, as is an axis's coefficient wherever its conductivity is. So is any mass or power factor that rests on one, or itself changes by over 10%, or whose best doping isn't settled.", "The undoped values hang on the gap, and the coefficient above all on the assumption that electrons and holes have the same relaxation time. At 300 and 600 K they hold only for a perfect crystal, since a real one's defects can outnumber so few carriers.", "A Seebeck coefficient is also null where the Fermi level would lie over 0.5 eV beyond the gap, which wasn't calculated.", "The highest power factor is sought among the dopings of 10¹⁷ to 10²¹ per cm³ that give the coefficient the carriers' own sign, and leave the Fermi level within 0.5 eV of the gap. At 300 K its coefficient is under 100 μV/K in size, so the carriers' own conduction of heat would leave a poor thermoelectric."]}, "run_times": {"this_property": ["r²SCAN single point, 2 runs (7 atoms): 6 s (36 k-points) and 9 s (147 k-points) on 4 vCPUs (AMD EPYC).", "r²SCAN single point with band energies, 2 runs (7 atoms, 36 k-points): 6 s (bands at 12 k-points) and 15 s (bands at 50 k-points) on 4 vCPUs (AMD EPYC).", "r²SCAN+SOC single point with band energies, 3 runs (7 atoms, 36 k-points): from 12 s (bands at 26 k-points) to 16 s (bands at 47 k-points) on 16 vCPUs (Intel Xeon), summing to 43 s.", "r²SCAN+SOC single point with band energies (7 atoms, 36 k-points, bands at 14 k-points): 32 s on 4 vCPUs (Intel Xeon).", "r²SCAN+SOC single point with band energies (7 atoms, 36 k-points, bands at 112 k-points): 2.8 min on 4 vCPUs (Intel Xeon).", "BoltzTraP2, band interpolation and Boltzmann transport, 3 runs (7 atoms, 9 bands): from 12 s (189 irreducible k-points) to 16 s (141 irreducible k-points) on 4 vCPUs (AMD EPYC), summing to 43 s.", "BoltzTraP2, band interpolation and search for valleys (7 atoms, 9 bands, 83 irreducible k-points): 5 s on 4 vCPUs (AMD EPYC).", "Together these used 30 vCPU-minutes."]}}